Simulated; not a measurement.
{"material": "amorphous SiO₂/largely crystalline HfO₂ with an oxide layer of 50% Dy and 50% Lu", "family": "dipole layers between amorphous silica and largely crystalline hafnia", "design": {"dopant": "Lu", "codopant": "Dy", "share": 50}, "added_cations_1e14_per_cm2": {"Dy": 3.63, "Lu": 3.63}, "method": "Learned potentials made this structure. NEP89 quenched the two films, and PET-MAD relaxed them, and then, with every mass set to 25 u, melted the middle of the stack at 5000 K, held it at 3200 K for 4.5 ps, cooled it to 1400 K in 9 ps and then to 100 K, and relaxed it. r²SCAN in our DFT code at 500 eV (PAW, Γ point, dipole correction) then relaxed it for up to 12 steps, towards 0.12 eV/Å. Atoms tagged 0 stayed where the potentials put them, and those tagged 2 moved as one body. The undoped stacks' and crystalline oxides' values were calculated beforehand in our DFT code, with the same PAW files. A threshold shift is the vacuum step of a blank, which is the same stack with a layer of HfO₂, less this stack's. The learned potential is poor for open 4f shells, so it melted Y in place of Dy, and only the DFT relaxation tells the two apart. There Dy is trivalent, with its 4f electrons held in the core, so their levels are left out of the gap.", "check_against_measurements": "This method missed its check: for six elements, differences between mean shifts were 0.32 V off, where 0.25 was allowed and predicting no change gives 0.44. That supports a large change's direction, and not its size. The other quantities are unchecked. Measured with Dy alone, in other stacks: about −0.25 V from a 1 nm cap, of which an unknown share reached the interface (Van Elshocht et al., Journal of Vacuum Science and Technology B 27, 209, 2009). No measured shift was compared for Lu.", "limits": "There is no silicon channel, gate metal or fixed charge, and the layer was put at the interface by hand. The potentials have no explicit long-range electrostatics. PET-MAD's energies favour large dipoles more than r²SCAN's do, so it probably exaggerates differences between layers. The slab's free faces can set its gap. The melt's height is fixed by an assumed volume for each oxide, which the added thickness mostly repeats.", "note": "This is one small glass. Its step scatters from glass to glass by 0.6 to 1.2 V, depending on the layer, so only the mean of many is a prediction. A state's shares are as our DFT code divides it among the atoms, and another division would give other shares.", "caution": "Some of these results are doubtful; see the notes after them.", "zero_of_the_shifts": "The blank only adds HfO₂ to HfO₂, which should shift nothing, yet its vacuum step lies 0.26 ± 0.05 V from that of the stack with no layer, for an unknown cause. So the zero of these shifts is unsure by about that much, and those from the blank were mostly more negative than the measured ones.", "threshold_shift_of_all_cells_V": {"mean": -0.386, "standard_error": 0.072, "cells": 128, "mean_from_the_stack_with_no_layer": -0.121}, "r2SCAN": {"vacuum_step_hafnia_less_silica_eV": -1.22, "slab_gap_eV": 4.149, "highest_filled_state_shares": {"Si": 0.0, "O": 0.9, "Hf": 0.03, "Lu": 0.07, "Dy": 0.01}, "lowest_empty_state_shares": {"Si": 0.0, "O": 0.4, "Hf": 0.59, "Lu": 0.0, "Dy": 0.0}, "threshold_shift_V": -0.198, "largest_force_left_eV_per_angstrom": 0.086, "dopants": {"Dy": {"effective_coordination_number": 5.52, "oxygen_bond_angstrom": 2.268, "share_of_its_oxygens_on_Si": 0.55, "share_of_its_oxygens_on_Hf": 0.5}, "Lu": {"effective_coordination_number": 5.15, "oxygen_bond_angstrom": 2.19, "share_of_its_oxygens_on_Si": 0.62, "share_of_its_oxygens_on_Hf": 0.43}}, "Si_O_Si_bridges": 41, "oxygens_on_one_Si": 14, "O_O_bonds": 0}, "structure_from_the_learned_potentials": {"cell_angstrom": [10.5, 10.5, 29.0], "elements": "Si O O Si Si Si Si O O Si Si O Si O O O O O O Si O O Si O O O O Si O Si O Si O O O O O O Si O O O Si O Si O Si Si O Si O Si Si O O Si O O O O O O O Si O Si O O O O O O O O O Hf Hf Hf O O O Hf O Hf O Hf O Hf Hf Hf O O O Hf O O Hf Hf O O Hf Hf O O O Hf O O Hf O O Hf O O O O O Hf Hf O O Hf O O Hf O O Hf Hf O O O O O O O O O O O Hf O O O O O O O Lu Dy Dy O Dy Lu O Lu Dy O O O Lu O O O", "tags": "00011000001101010111011001100101111101110100111110001101111001001010101012121222221222212211211211212121112211121121212211221222211121121121112211111111111111111111", "positions_angstrom": [[0.76, 0.581, 5.883], [4.452, 4.374, 8.049], [8.65, 3.185, 6.772], [4.558, 4.891, 11.866], [9.573, 4.331, 10.576], [4.683, 7.5, 6.582], [5.706, 1.906, 5.975], [0.191, 9.733, 6.589], [2.17, 0.05, 5.23], [8.631, 1.666, 6.183], [7.235, 6.253, 10.701], [4.266, 8.232, 10.542], [9.533, 9.768, 7.732], [9.861, 7.342, 14.563], [4.379, 6.017, 5.969], [9.422, 2.832, 11.176], [1.183, 1.844, 6.808], [3.923, 1.897, 9.309], [8.234, 5.077, 11.083], [5.752, 0.547, 11.394], [5.341, 3.475, 5.71], [5.495, 0.056, 9.812], [8.39, 1.97, 12.121], [3.704, 10.429, 7.485], [3.813, 7.754, 7.938], [1.052, 10.318, 11.297], [0.325, 5.194, 11.175], [9.352, 4.511, 7.375], [2.787, 3.875, 6.072], [6.533, 8.266, 15.513], [4.206, 8.718, 5.592], [0.779, 7.958, 14.041], [10.095, 9.997, 9.209], [5.27, 3.691, 12.734], [6.977, 1.649, 11.38], [8.265, 2.61, 13.588], [7.197, 1.58, 5.432], [9.075, 0.424, 12.234], [3.577, 3.47, 9.164], [5.746, 5.755, 11.113], [8.646, 0.603, 7.425], [3.72, 4.175, 10.644], [1.56, 3.396, 7.019], [2.054, 3.38, 8.564], [3.186, 7.87, 9.45], [2.387, 8.338, 19.81], [1.049, 6.65, 11.193], [0.202, 0.256, 12.583], [2.045, 9.03, 9.256], [7.62, 7.162, 7.731], [9.89, 1.242, 5.189], [4.726, 0.668, 8.515], [4.312, 2.441, 13.286], [0.079, 9.404, 13.514], [8.622, 8.436, 7.728], [0.715, 9.294, 10.099], [7.159, 6.682, 9.172], [0.672, 1.549, 13.292], [3.996, 6.027, 12.857], [9.582, 4.357, 8.972], [0.354, 4.46, 6.74], [0.082, 7.883, 10.662], [4.675, 0.869, 5.255], [4.265, 4.461, 6.424], [6.188, 9.783, 12.303], [3.661, 10.243, 5.86], [2.29, 6.627, 10.13], [8.454, 5.859, 7.147], [1.336, 7.117, 12.738], [5.608, 1.663, 7.592], [4.457, 1.26, 12.16], [6.298, 7.531, 6.844], [9.89, 1.416, 19.964], [6.582, 1.444, 23.808], [10.299, 8.394, 20.136], [5.144, 1.443, 22.283], [3.698, 3.061, 16.098], [10.399, 4.938, 22.278], [6.256, 10.192, 21.996], [9.027, 4.937, 23.747], [3.73, 6.698, 21.803], [10.394, 1.442, 22.28], [10.061, 5.036, 20.261], [5.142, 8.444, 22.288], [3.728, 10.196, 21.8], [7.729, 10.191, 23.38], [8.988, 3.183, 21.795], [3.748, 6.667, 19.582], [7.732, 6.691, 23.381], [7.733, 3.188, 23.378], [2.27, 6.856, 17.652], [2.399, 4.953, 19.478], [3.771, 8.448, 23.76], [1.181, 4.872, 17.655], [7.33, 7.487, 16.66], [8.982, 6.693, 21.796], [3.573, 10.115, 19.631], [8.826, 9.911, 19.733], [1.33, 8.443, 23.808], [7.738, 5.302, 19.125], [2.479, 6.693, 23.385], [8.924, 3.437, 19.699], [6.265, 3.191, 21.987], [5.118, 4.578, 15.831], [2.328, 1.383, 19.768], [3.441, 3.208, 19.658], [1.016, 3.19, 21.987], [6.588, 4.939, 23.808], [0.794, 1.445, 18.286], [2.953, 3.115, 13.836], [2.002, 8.275, 15.071], [2.481, 3.191, 23.382], [6.94, 1.82, 16.491], [4.862, 6.299, 17.906], [1.008, 6.693, 21.994], [4.803, 8.457, 20.133], [1.006, 10.194, 21.994], [8.907, 6.74, 19.727], [2.477, 10.194, 23.384], [9.023, 8.443, 23.751], [2.212, 2.969, 17.806], [6.026, 1.409, 18.294], [3.772, 1.443, 23.757], [3.737, 3.189, 21.799], [6.176, 4.741, 17.943], [6.257, 6.694, 21.997], [1.336, 4.94, 23.808], [10.393, 8.444, 22.28], [5.148, 4.94, 22.284], [6.618, 7.475, 14.073], [10.423, 1.49, 16.406], [10.031, 9.899, 18.066], [8.979, 10.194, 21.794], [4.898, 4.869, 20.106], [4.926, 1.388, 20.114], [6.583, 8.442, 23.811], [2.046, 10.015, 17.89], [7.736, 8.3, 19.788], [1.33, 1.446, 23.809], [4.548, 0.053, 17.846], [0.999, 8.33, 18.417], [10.495, 4.66, 16.017], [3.776, 4.942, 23.753], [9.022, 1.438, 23.753], [4.739, 3.12, 17.959], [2.606, 1.387, 15.753], [4.91, 8.5, 15.728], [7.446, 7.565, 11.574], [8.983, 6.178, 16.171], [3.806, 6.438, 15.893], [8.198, 8.847, 13.138], [7.466, 9.6, 15.124], [8.568, 0.376, 16.496], [3.272, 9.977, 16.128], [7.577, 4.616, 16.48], [6.803, 3.314, 14.97], [0.877, 2.827, 14.911], [2.488, 4.668, 16.033], [7.117, 2.961, 19.02], [10.344, 3.34, 18.348], [5.269, 7.738, 12.261], [10.141, 6.69, 17.995], [5.043, 2.037, 14.701], [7.544, 0.181, 18.454]]}, "structure_after_r2SCAN": {"cell_angstrom": [10.5, 10.5, 29.0], "elements": "Si O O Si Si Si Si O O Si Si O Si O O O O O O Si O O Si O O O O Si O Si O Si O O O O O O Si O O O Si O Si O Si Si O Si O Si Si O O Si O O O O O O O Si O Si O O O O O O O O O Hf Hf Hf O O O Hf O Hf O Hf O Hf Hf Hf O O O Hf O O Hf Hf O O Hf Hf O O O Hf O O Hf O O Hf O O O O O Hf Hf O O Hf O O Hf O O Hf Hf O O O O O O O O O O O Hf O O O O O O O Lu Dy Dy O Dy Lu O Lu Dy O O O Lu O O O", "tags": "00011000001101010111011001100101111101110100111110001101111001001010101012121222221222212211211211212121112211121121212211221222211121121121112211111111111111111111", "positions_angstrom": [[0.76, 0.581, 5.883], [4.452, 4.374, 8.049], [8.65, 3.185, 6.772], [4.57, 4.769, 11.88], [9.534, 4.262, 10.556], [4.683, 7.5, 6.582], [5.706, 1.906, 5.975], [0.191, 9.733, 6.589], [2.17, 0.05, 5.23], [8.631, 1.666, 6.183], [7.179, 6.167, 10.623], [4.149, 8.111, 10.62], [9.533, 9.768, 7.732], [9.887, 7.247, 14.217], [4.379, 6.017, 5.969], [9.376, 2.732, 11.03], [1.183, 1.844, 6.808], [3.948, 1.892, 9.319], [8.2, 5.022, 11.067], [5.792, 0.368, 11.273], [5.341, 3.475, 5.71], [5.501, -0.094, 9.705], [8.441, 1.757, 11.947], [3.704, 10.429, 7.485], [3.813, 7.754, 7.938], [1.199, 10.115, 11.218], [0.294, 5.102, 11.175], [9.352, 4.511, 7.375], [2.787, 3.875, 6.072], [6.611, 8.036, 15.19], [4.206, 8.718, 5.592], [0.834, 7.881, 13.842], [10.098, 9.971, 9.209], [5.328, 3.493, 12.596], [7.014, 1.463, 11.23], [8.328, 2.32, 13.442], [7.197, 1.58, 5.432], [9.162, 0.23, 11.999], [3.575, 3.461, 9.159], [5.718, 5.684, 11.141], [8.646, 0.603, 7.425], [3.688, 4.147, 10.648], [1.56, 3.396, 7.019], [2.054, 3.38, 8.564], [3.163, 7.777, 9.426], [2.366, 8.088, 19.396], [1.039, 6.54, 11.068], [0.287, 0.169, 12.407], [1.998, 8.883, 9.132], [7.62, 7.162, 7.731], [9.89, 1.242, 5.189], [4.726, 0.668, 8.515], [4.307, 2.229, 13.052], [0.21, 9.397, 13.451], [8.622, 8.436, 7.728], [0.716, 9.17, 10.017], [7.059, 6.539, 9.085], [0.673, 1.584, 12.878], [4.056, 5.849, 12.975], [9.582, 4.357, 8.972], [0.354, 4.46, 6.74], [0.033, 7.769, 10.573], [4.675, 0.869, 5.255], [4.265, 4.461, 6.424], [6.215, 9.648, 12.226], [3.661, 10.243, 5.86], [2.244, 6.487, 9.978], [8.454, 5.859, 7.147], [1.452, 7.07, 12.557], [5.608, 1.663, 7.592], [4.453, 1.078, 11.925], [6.298, 7.531, 6.844], [9.903, 1.152, 19.546], [6.581, 1.167, 23.359], [10.301, 8.13, 19.678], [5.143, 1.166, 21.833], [3.621, 2.826, 15.776], [10.398, 4.662, 21.829], [6.255, 9.915, 21.546], [9.026, 4.66, 23.297], [3.729, 6.422, 21.353], [10.393, 1.166, 21.83], [10.071, 4.791, 19.791], [5.141, 8.167, 21.838], [3.727, 9.919, 21.35], [7.728, 9.914, 22.931], [8.988, 2.906, 21.345], [3.699, 6.412, 19.134], [7.731, 6.414, 22.931], [7.732, 2.911, 22.929], [2.244, 6.562, 17.311], [2.381, 4.677, 19.1], [3.77, 8.171, 23.311], [1.093, 4.666, 17.304], [7.34, 7.4, 16.455], [8.981, 6.416, 21.346], [3.586, 9.835, 19.199], [8.848, 9.658, 19.293], [1.329, 8.166, 23.358], [7.707, 5.038, 18.744], [2.478, 6.416, 22.935], [8.9, 3.194, 19.27], [6.264, 2.914, 21.538], [5.046, 4.313, 15.507], [2.323, 1.116, 19.354], [3.4, 2.93, 19.246], [1.015, 2.914, 21.538], [6.587, 4.662, 23.358], [0.792, 1.18, 17.872], [2.969, 2.965, 13.54], [2.023, 8.072, 14.918], [2.48, 2.914, 22.932], [6.957, 1.616, 16.135], [4.836, 6.084, 17.48], [1.008, 6.416, 21.545], [4.791, 8.182, 19.685], [1.006, 9.917, 21.544], [8.871, 6.499, 19.287], [2.476, 9.917, 22.935], [9.022, 8.166, 23.301], [2.168, 2.735, 17.422], [6.033, 1.149, 17.893], [3.771, 1.166, 23.307], [3.736, 2.912, 21.349], [6.099, 4.498, 17.616], [6.256, 6.417, 21.547], [1.335, 4.663, 23.358], [10.392, 8.167, 21.831], [5.147, 4.663, 21.834], [6.933, 7.116, 13.859], [10.434, 1.288, 15.996], [10.059, 9.68, 17.619], [8.978, 9.917, 21.344], [4.903, 4.608, 19.645], [4.922, 1.091, 19.689], [6.582, 8.165, 23.361], [2.091, 9.77, 17.496], [7.735, 8.073, 19.414], [1.329, 1.169, 23.359], [4.608, -0.261, 17.415], [1.005, 8.089, 17.974], [10.404, 4.504, 15.648], [3.775, 4.665, 23.303], [9.021, 1.161, 23.304], [4.701, 2.828, 17.589], [2.555, 1.149, 15.38], [4.958, 8.224, 15.074], [7.402, 7.549, 11.358], [8.887, 6.006, 15.741], [3.769, 6.147, 15.449], [8.365, 8.646, 12.892], [7.477, 9.395, 14.761], [8.585, 0.196, 16.088], [3.335, 9.786, 15.733], [7.498, 4.458, 16.119], [6.754, 3.105, 14.654], [0.832, 2.717, 14.611], [2.391, 4.428, 15.671], [7.085, 2.701, 18.646], [10.299, 3.066, 17.914], [5.286, 7.668, 12.305], [10.097, 6.473, 17.549], [4.997, 1.748, 14.451], [7.57, -0.049, 18.038]]}, "notes_on_the_results": {"known_limit": "Where our DFT code holds a lanthanide's 4f shell in the core, it uses pslibrary's PAW files with an added f projector. That projector was set by agreement with VASP, so a repeat in VASP isn't wholly independent. "}, "run_times": ["melt and quench of 2 cells with the learned potential PET-MAD, 64 runs (164 atoms): 3,044 to 5,144 s each on 4 vCPUs (AMD EPYC).", "r²SCAN relaxation in our DFT code, 128 runs (164 atoms): 127 to 1,263 s each on 16 vCPUs (AMD EPYC, Intel Xeon).", "HSE06 single point in our DFT code, 4 runs (164 atoms): 567 to 900 s each on 16 vCPUs (AMD EPYC)."]}